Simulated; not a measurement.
{"formula": "Rb2MgZn3F12", "space_group": "R-3m", "property": "electric field gradients and quadrupole couplings", "method": {"name": "r²SCAN", "program": "dft", "known_error": "In our tests on 74 crystals, none a known magnet or with a U, 83 quadrupole couplings lay typically 10% from the measured ones, but small ones can be far off, and in four salts with nearly degenerate d orbitals Fe's Mössbauer splittings were mostly 1.6 to 3 times too large."}, "notes": ["The gradients are for atoms at rest. Vzz is the tensor's principal value of largest size. A coupling is the size of eQVzz/h, for the isotope's tabulated quadrupole moment Q (Stone, IAEA, INDC(NDS)-0833, 2021). A site's number counts its element's sites in the structure's order.", "The gradients are those of the magnetic state, whose order, uneven filling of the orbitals or slight distortion can give a site a gradient or an asymmetry that the structure's symmetry forbids. Where it makes a site's atoms differ, the largest is given. An NQR line leaves out the hyperfine field of that order, which would split it.", "The remaining notes are on the crystal's structure and ground state.", "Without a U, r²SCAN can turn an insulating oxide or halide with moments into a metal.", "r²SCAN can give a metal moments that are too large, or that the real one lacks, and can choose the wrong order."], "caution": "Some of these results are doubtful; see the notes after them.", "structure": {"cell": {"a": 7.278, "c": 17.385}, "sites": [["Rb", "6c", 0, 0, 0.3724], ["Mg", "3a", 0, 0, 0], ["Zn", "9d", 0.5, 0, 0.5], ["F", "18h", 0.1306, 0.8694, 0.1893], ["F", "18h", 0.1329, 0.8671, 0.9405]], "relaxed_in": "r²SCAN", "starting_structure": "a calculated one from the Alexandria database"}, "values": {"sites": {"Rb": {"Vzz_1e21_V_per_m2": 0.04, "asymmetry": 0.0, "isotope": "87Rb", "quadrupole_coupling_size_MHz": 0.136, "highest_NQR_line_MHz": 0.068}, "Mg": {"Vzz_1e21_V_per_m2": 0.61, "asymmetry": 0.0, "isotope": "25Mg", "quadrupole_coupling_size_MHz": 2.92, "highest_NQR_line_MHz": 0.875}, "Zn": {"Vzz_1e21_V_per_m2": -0.75, "asymmetry": 0.26, "Vzz_axis": "at 61° to its shortest bond (to F)", "isotope": "67Zn", "quadrupole_coupling_size_MHz": 2.2, "highest_NQR_line_MHz": 0.653}, "F1": {"Vzz_1e21_V_per_m2": 14.4, "asymmetry": 0.26}, "F2": {"Vzz_1e21_V_per_m2": 11.3, "asymmetry": 0.23}}}, "ground_state": {"method": "r²SCAN", "program": "dft", "energy_above_hull_meV_per_atom": 14, "magnetic_order": "ferromagnetic"}, "notes_on_the_results": {"notes": ["At Rb, Mg, F1 and F2, a coarser mesh of k-points may change the gradient by up to a quarter, or by 0.04 × 10²¹ V/m² where it is small.", "The remaining notes are on the crystal's structure and ground state.", "The ground state's Fermi level lies about 0.5 eV below a gap of about 5.7 eV, with 2 holes between them for every 18 atoms."]}, "run_times": {"this_property": ["r²SCAN single point with electric field gradients, 2 runs (18 atoms, spin-polarised): 34 s (7×7×7 k-mesh) and 81 s (9×9×9 k-mesh) on 16 vCPUs (Intel Xeon)."]}}